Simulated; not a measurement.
{"formula": "K2ZnGe2O6", "space_group": "C222_1", "property": "Seebeck coefficient against doping and temperature", "of": {"carriers": "holes"}, "method": {"name": "Boltzmann equation at a constant relaxation time, on HSE06's bands with spin–orbit coupling, as our own script fitted them to its levels and r²SCAN's", "program": "The DFT code and BoltzTraP2 26.3.1", "known_error": "In our only tests with gaps over 1 eV in r²SCAN, on three oxides and TiCoSb, whose gaps reach 2.2 eV, it fell short of all 14 measured coefficients, typically by a third. Our checks add no k-points between the lines that a note describes, so a value can occasionally be off by several times what they show, above all where many bands cross near an edge, as in a supercell."}, "notes": ["Each mass is that of one parabolic band with as many holes and the same conductivity or Seebeck coefficient.", "The values without an axis are for grains of all orientations side by side.", "While one sign of carrier conducts, the coefficient depends on how the relaxation time changes with energy, and not on its length. The second set of values has scattering in proportion to the density of states, which in doped crystals missed measurements by more, nearly always falling short, and sometimes had the wrong sign.", "Doping only moves the Fermi level in the static crystal's bands, which is crude at 10²¹ per cm³. Phonon drag and polarons are left out, and whether the crystal can be so doped or so heated isn't calculated.", "The remaining notes are on the crystal's structure and ground state.", "The gap in r²SCAN is typically 20 to 30% too narrow, by our tests."], "caution": "Some of these results are doubtful; see the notes after them.", "values": {"net_doping_per_cm3": [1e+18, 1e+19, 1e+20, 1e+21], "seebeck_coefficient_microvolt_per_K": {"300 K": [627, 429, 239, 88], "600 K": [746, 548, 352, 168], "900 K": [809, 610, 413, 220]}, "seebeck_coefficient_with_scattering_by_density_of_states_microvolt_per_K": {"300 K": [555, 358, 167, 7], "600 K": [672, 474, 277, 89], "900 K": [740, 542, 344, 151]}, "seebeck_coefficient_by_axis_microvolt_per_K": {"a": {"300 K": [632, 434, 243, 86], "600 K": [741, 542, 346, 158], "900 K": [797, 598, 401, 206]}, "b": {"300 K": [639, 442, 252, 109], "600 K": [772, 574, 378, 196], "900 K": [837, 638, 441, 249]}, "c": {"300 K": [621, 424, 234, 82], "600 K": [740, 542, 346, 162], "900 K": [803, 605, 407, 214]}}, "conductivity_over_relaxation_time_1e18_per_ohm_m_s": {"300 K": [0.0084, 0.083, 0.78, 4.8], "600 K": [0.0035, 0.035, 0.34, 2.6], "900 K": [0.002, 0.02, 0.19, 1.7]}, "conductivity_over_relaxation_time_by_axis_1e18_per_ohm_m_s": {"a": {"300 K": [0.0056, 0.056, 0.52, 3.3], "600 K": [0.0023, 0.023, 0.23, 1.8], "900 K": [0.0013, 0.013, 0.12, 1.1]}, "b": {"300 K": [0.004, 0.04, 0.38, 2.6], "600 K": [0.002, 0.02, 0.19, 1.6], "900 K": [0.0012, 0.012, 0.12, 1.1]}, "c": {"300 K": [0.016, 0.15, 1.4, 8.5], "600 K": [0.0062, 0.062, 0.6, 4.6], "900 K": [0.0034, 0.034, 0.33, 2.9]}}, "fermi_level_below_the_valence_band_top_eV": {"300 K": [-0.13, -0.07, 0.0, 0.08], "600 K": [-0.34, -0.22, -0.1, 0.02], "900 K": [-0.59, -0.41, -0.23, -0.05]}, "conductivity_mass_in_electron_masses": {"300 K": [3.4, 3.4, 3.6, 5.9], "600 K": [8.1, 8.1, 8.3, 11], "900 K": [14, 14, 15, 17]}, "seebeck_mass_in_electron_masses": {"300 K": [2.8, 2.8, 2.9, 3.1], "600 K": [3.5, 3.5, 3.6, 3.6], "900 K": [3.8, 3.8, 3.8, 3.8]}, "highest_power_factor_over_relaxation_time_1e10_W_per_m_K2_s": {"300 K": 5.2, "600 K": 7.6, "900 K": 8.2}, "doping_at_that_power_factor_per_cm3": {"300 K": 3e+20, "600 K": 8e+20, "900 K": 1e+21}, "seebeck_coefficient_at_that_power_factor_microvolt_per_K": {"300 K": 163, "600 K": 185, "900 K": 220}, "gap_of_these_bands_eV": 4.8}, "structure": {"cell": {"a": 6.376, "b": 9.806, "c": 10.825}, "sites": [["K", "8c", 0.111, 0.1739, 0.0764], ["Zn", "4b", 0, 0.7989, 0.25], ["Ge", "8c", 0.1596, 0.4907, 0.8606], ["O", "4a", 0.5057, 0, 0], ["O", "4b", 0, 0.426, 0.25], ["O", "8c", 0.1199, 0.0918, 0.6178], ["O", "8c", 0.2121, 0.3232, 0.8224]], "relaxed_in": "r²SCAN", "starting_structure": "a calculated one from the Materials Project"}, "ground_state": {"method": "r²SCAN", "program": "dft", "energy_above_hull_meV_per_atom": 0, "magnetic_order": "none"}, "notes_on_the_results": {"notes": ["The bands are r²SCAN's, corrected by a fit to HSE06's own levels at 37 k-points. Near the edges the fit misses a point that is left out of it by about 3 meV, on average.", "The bands have a gap of 4.80 eV, against a gap of 3.60 eV in r²SCAN with spin–orbit coupling.", "Within 0.3 eV of their top, the valence bands have maxima at Γ (one valley), at the zone-boundary point k = (0.5, 0.5, 0.5) (2 valleys, in one spin–orbit branch, 0.16 eV lower), at Γ (one valley, 0.16 eV lower), at the zone-boundary point k = (0, 0, 0.5) (one valley, shared by 2 bands, 0.21 eV lower) and further off at other points. Here k is in the reciprocal axes of the conventional cell. Valleys with a barrier of under 15 meV between them count as one. Where the coupling parts the spins, a valley that is named for a point may lie beside it. Where two bands cross, the interpolation can make the crossing look like a valley.", "The sums count the calculated bands' states within 1.2 eV of the band edges, with BoltzTraP2's limit on the Fermi function's argument (fd._FD_XMAX) set to 60. For the second set, our script finds the mean squared velocity at each energy in bins of 0.005 meV, on up to eight randomly shifted k-meshes.", "BoltzTraP2 interpolated the bands from 396 k-points that symmetry leaves distinct, and misses further points near the edges by about 1 meV. The crystal's lattice planes lie up to 10.8 Å apart, so each k-point near a band edge was put on a line of 16 across the zone, at right angles to those planes. As a check, the sums were repeated with lines of half as many, and with a Fourier series that is smoother from one line to the next, each time with other random shifts. That changes the given tables of Seebeck coefficients and conductivities by 3% or less, with a coefficient's size taken as at least 86 μV/K and at most 500.", "The highest power factor is sought among the dopings of 10¹⁷ to 10²¹ per cm³ that give the coefficient the carriers' own sign, and leave the Fermi level within 0.5 eV of the gap. At 900 K it is still rising at one of those limits."]}, "run_times": {"this_property": ["r²SCAN+SOC single point with band energies, 4 runs (22 atoms, 32 k-points): from 28 s (bands at 7 k-points) to 73 s (bands at 47 k-points) on 16 vCPUs, summing to 3.2 min.", "Gaussian-process model of a hybrid's correction to the bands, 3 runs: 1 to 2 s each on 4 vCPUs (AMD EPYC), summing to 4 s.", "HSE06+SOC single point with band energies, 4 runs (22 atoms, 16 k-points, light settings): from 99 s (bands at 6 k-points) to 2.3 min (bands at 9 k-points) on 32 vCPUs (AMD EPYC), summing to 7.9 min.", "r²SCAN+SOC single point with band energies, 4 runs (22 atoms, 32 k-points): from 1.7 min (bands at 79 k-points) to 2.7 min (bands at 80 k-points) on 16 vCPUs (Intel Xeon), summing to 8.5 min.", "BoltzTraP2, band interpolation and Boltzmann transport, 3 runs (22 atoms, 32 bands): from 50 s (214 irreducible k-points) to 64 s (396 irreducible k-points) on 4 vCPUs (AMD EPYC), summing to 3.0 min.", "BoltzTraP2, band interpolation and search for valleys (22 atoms, 32 bands, 84 irreducible k-points): 4 s on 4 vCPUs (AMD EPYC).", "Together these used 7.5 vCPU-hours."]}}